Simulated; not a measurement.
{"formula": "BaCuSn2", "space_group": "Cmcm", "property": "Mössbauer parameters", "of": {"nucleus": "119Sn"}, "method": {"name": "r²SCAN", "program": "dft", "known_error": "In our tests its isomer shifts missed 27 measured ones by 0.12 mm/s on average, and its splittings were typically a quarter off, and too large for tin(II)."}, "notes": ["The parameters are for atoms at rest. Velocities are for the γ ray of 23.87 keV. The splitting has the sign of eQVzz, for the excited level's tabulated quadrupole moment Q of −132 mb (Stone, IAEA, INDC(NDS)-0833, 2021).", "The isomer shift is against CaSnO₃ or SnO₂, from the density at the nucleus by a straight line that is fitted to the measured shifts of 27 sites. How well it ranks similar crystals hasn't been tested.", "Spin–orbit coupling is left out, which can move the gradients at and beside Sn. In our tests it moved some heavy elements' by next to nothing, and Bi's in Bi₂Se₃ by over half.", "The remaining notes are on the crystal's structure and ground state.", "A crystal with this formula and space group has been made, but this one began from another, predicted structure, and needn't have the same arrangement of atoms."], "structure": {"cell": {"a": 4.351, "b": 13.267, "c": 7.541}, "sites": [["Ba", "4c", 0, 0.056, 0.25], ["Cu", "4c", 0, 0.7839, 0.25], ["Sn", "8f", 0, 0.3349, 0.0529]], "relaxed_in": "r²SCAN", "starting_structure": "a calculated one from the Alexandria database"}, "values": {"sites": {"Sn": {"isomer_shift_mm_per_s": 2.13, "quadrupole_splitting_mm_per_s": -0.51, "Vzz_1e21_V_per_m2": 6.09, "asymmetry": 0.14, "Vzz_axis": "at 85° to its shortest bond (to Cu)"}}}, "ground_state": {"method": "r²SCAN", "program": "dft", "energy_above_hull_meV_per_atom": 87, "magnetic_order": "none"}, "notes_on_the_results": {"notes": ["By Löwdin's projections, Sn's valence shell holds 1.46 s and 2.86 p electrons, of which the p orbital along the axis of Vzz holds 0.90 electrons, and the two across it 0.98 each on average. These counts move charge from anions to cations, so they compare only between sites with like neighbours, and to about 0.03 electron. In our tests an imbalance of under 0.2 electron followed the gradient poorly. In a few test crystals an s electron was worth about +3.6 mm/s of shift, and a p electron −0.4.", "The remaining notes are on the crystal's structure and ground state.", "Another structure of this formula, one from the Materials Project in space group Cmcm too but with its atoms arranged differently, lies 62 meV per atom below the crystal."]}, "run_times": {"this_property": ["r²SCAN single point with electric field gradients, 2 runs (8 atoms): 19 s (900 k-points) and 51 s (1,920 k-points) on 16 vCPUs (Intel Xeon).", "r²SCAN single point (8 atoms, 432 k-points): 59 s on 4 vCPUs (Intel Xeon).", "Together these used 23 vCPU-minutes."]}}